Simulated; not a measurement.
{"formula": "YNiRh2Si2", "space_group": "Imma", "property": "Bader charges", "method": {"name": "r²SCAN, with Bader's analysis of the density", "program": "our DFT code", "known_error": "In our tests on over 100 crystals, our DFT code's and VASP's mean charges of an element differed by 0.01 e in the median, and by about 0.3 e at most, in perchlorates, where our DFT code's match a calculation with all the electrons."}, "notes": ["A Bader charge is not an oxidation state: in a salt it's usually smaller, and in an alloy it also counts how the atoms share the space.", "Our own script averages the atoms' charges, and gives any maximum of the density on a bond between two like atoms of a non-metal or metalloid to those atoms.", "Electrons between the atoms, as in an electride, count as an atom's unless the density has a maximum there."], "structure": {"cell": {"a": 7.13, "b": 9.067, "c": 5.562}, "sites": [["Y", "4e", 0, 0.25, 0.7142], ["Ni", "4c", 0.25, 0.25, 0.25], ["Rh", "8f", 0.2827, 0, 0], ["Si", "8h", 0, 0.0879, 0.1979]], "relaxed_in": "r²SCAN", "starting_structure": "a calculated one, made by putting other elements into a structure from the Materials Project or the Crystallography Open Database and relaxing it with the learned potential PET-OMat"}, "values": {"mean_charges_e": {"Y": 1.78, "Ni": -0.47, "Rh": -1.06, "Si": 0.4}, "mean_basin_volumes_Å3": {"Y": 14.7, "Ni": 13.4, "Rh": 18.8, "Si": 12.2}}, "ground_state": {"method": "r²SCAN", "program": "our DFT code", "energy_above_hull_meV_per_atom": 11, "magnetic_order": "none"}, "run_times": {"this_property": ["Our DFT code, r²SCAN single point with Bader charges (12 atoms, 576 k-points): 18 s on 16 vCPUs (AMD EPYC)."]}}